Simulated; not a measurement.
{"formula": "C2H9FeNO7P2", "space_group": "P-1", "property": "refractive index and optical absorption", "method": {"name": "r²SCAN+U+rVV10 by independent particles, moved to HSE06's gap, without excitons, local fields, phonons or spin–orbit coupling", "program": "dft", "known_error": "We have no test on magnets, and in our tests on 54 other crystals with direct gaps over 1.2 eV, it missed the refractive index measured below the gap by 3% on average."}, "notes": ["In a magnet one shift for all transitions is crude, and those within an ion's own shell, which colour many such crystals, are missing. Local fields would lower the index and the absorption most for light polarised perpendicular to its chains.", "The onsets share the error of HSE06's gap. In our tests on 44 magnetic insulators of 3d metals, HSE06 missed the measured gap, mostly an edge of absorption, by 0.7 eV on average, and was usually too wide.", "The remaining notes are on the crystal's structure and ground state.", "In our tests on oxides, the gap in r²SCAN with a U missed measured ones by 0.5 eV on average, and was about as often too wide as too narrow.", "r²SCAN+U+rVV10 can choose the wrong magnetic order, or give one to a crystal that really has none."], "caution": "Some of these results are doubtful; see the notes after them.", "structure": {"cell": {"a": 5.504, "b": 7.668, "c": 9.876, "alpha": 71.61, "beta": 82.67, "gamma": 87.3}, "sites": [["N", "2i", 0.2052, 0.146, 0.3655], ["H", "2i", 0.0507, 0.1825, 0.3133], ["H", "2i", 0.125, 0.7977, 0.0589], ["H", "2i", 0.1587, 0.1246, 0.474], ["H", "2i", 0.2331, 0.8425, 0.8409], ["H", "2i", 0.2087, 0.3882, 0.0339], ["H", "2i", 0.2677, 0.1506, 0.0564], ["H", "2i", 0.2915, 0.0331, 0.3446], ["H", "2i", 0.3186, 0.2595, 0.3327], ["H", "2i", 0.4936, 0.3167, 0.9629], ["Fe", "2i", 0.1777, 0.6372, 0.3633], ["C", "2i", 0.1933, 0.3163, 0.843], ["C", "2i", 0.2973, 0.2903, 0.9833], ["P", "2i", 0.2763, 0.544, 0.7122], ["P", "2i", 0.2821, 0.14, 0.7552], ["O", "2i", 0.073, 0.6864, 0.137], ["O", "2i", 0.0978, 0.1586, 0.6487], ["O", "2i", 0.1245, 0.5573, 0.5893], ["O", "2i", 0.2023, 0.6928, 0.7804], ["O", "2i", 0.2357, 0.9514, 0.8805], ["O", "2i", 0.4481, 0.4618, 0.3303], ["O", "2i", 0.4519, 0.8464, 0.3072]], "relaxed_in": "r²SCAN+U+rVV10 (U = 2.5 eV on Fe)", "starting_structure": "a measured one from the Crystallography Open Database"}, "values": {"refractive_index_at_long_wavelengths": 1.65, "electronic_permittivity": 2.72, "refractive_index_at_589_nm": 1.66, "refractive_index_at_589_nm_by_polarisation": {"at 39° from c": 1.65, "at 28° from b": 1.67, "at 23° from a": 1.68}, "birefringence_at_long_wavelengths": 0.028, "birefringence_at_589_nm": 0.03, "abbe_number": 60, "onset_of_direct_absorption_at_1_per_μm_eV": 4.61, "onset_above_band_gap_eV": 0.4, "onset_of_direct_absorption_at_10_per_μm_eV": 7.33, "direct_absorption_at_589_nm_per_μm": 0, "efficiency_of_an_ideal_solar_cell_0.5_μm_thick_by_direct_absorption_percent": 0.0}, "ground_state": {"method": "r²SCAN+U+rVV10", "program": "dft", "energy_above_hull_meV_per_atom": 90, "magnetic_order": "antiferromagnetic"}, "notes_on_the_results": {"notes": ["Every transition is moved up by 0.67 eV, which makes the least direct gap 4.22 eV, as in HSE06. That is also its band gap.", "The transition across r²SCAN+U+rVV10's least direct gap is forbidden or nearly so: its Kane energy 2|p|²/m is under 0.01 eV. No transition at that point up to 3.0 eV higher has a mean Kane energy of 1 eV.", "Direct absorption that is under 1 per μm, but can still matter in a thick piece, begins at the least direct gap of 4.22 eV.", "Some polarisation reaches 1 per μm at 4.55 eV, but from 4.96 to 5.69 eV none does, and only at 6.21 eV do they all. The first polarisation lies at 39° from a and the last at 39° from c, 80° apart. In between, the strongest absorption falls back to 0.07 per μm, at 5.18 eV.", "A weaker band lies below the main absorption, and the onset at 1 per μm may be either's."]}, "run_times": {"this_property": ["HSE06 single point with band energies (88 atoms, 8 k-points, bands at 4 k-points, spin-polarised): 1.9 min on 32 vCPUs (AMD EPYC).", "r²SCAN+U+rVV10 single point with independent-particle optics, 2 runs (88 atoms, 60 k-points, spin-polarised): 5.6 min (1 k-point for the optics, 148 empty bands) and 73 min (219 empty bands) on 16 vCPUs (AMD EPYC).", "Together these used 22 vCPU-hours."]}}